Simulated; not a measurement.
{"formula": "NiAl0.5Ga0.5", "space_group": "Pm-3m", "property": "random alloy", "of": {"alloy": "NiAl1-xGax", "x": 0.5}, "method": {"name": "r²SCAN on a special quasirandom cell of 60 atoms, at 0 K and without the entropy of mixing", "program": "The DFT code, and icet 4.0 for the arrangement", "known_error": "We have no test on such alloys, and in our tests on eight alloys of two metals, the mixing energy missed the measured or fitted one by 17 meV per atom on average, and by 48 in Cu–Au."}, "notes": ["Neither end member was found to have moments, and the cell was calculated without spin.", "The distances are means over each shared site's 8 nearest atoms.", "The formation energy is relative to ferromagnetic fcc Ni, fcc Al and α-Ga."], "structure": {"cell": {"a": 2.87}, "sites": [["Ni", "1a", 0, 0, 0], [{"Al": 0.5, "Ga": 0.5}, "1b", 0.5, 0.5, 0.5]], "relaxed_in": "r²SCAN", "starting_structure": "one between the relaxed NiAl and NiGa, both begun in the structure of NiAl, which is a measured one from the Crystallography Open Database"}, "values": {"mixing_energy_meV_per_atom": -1.9, "interaction_parameter_eV_per_shared_site": -0.015, "formation_energy_eV_per_atom": -0.521, "density_g_per_cm3": 7.52, "volume_Å3_per_atom": 11.82, "volume_above_vegards_law_percent": -0.1, "mean_nearest_neighbour_distances_Å": {"Ni–Al": 2.49, "Ni–Ga": 2.49}}, "ground_state": {"method": "r²SCAN", "program": "dft", "energy_above_hull_meV_per_atom": 18}, "notes_on_the_results": {"notes": ["Among measured and predicted phases the hull is of NiAl (Pm-3m) and NiGa (P6/mmm), and lies 20 meV per atom below the end members in this structure, from which the mixing energy is taken.", "The mixing energy takes the end members on the cell's own k-points, and would be −1.6 meV per atom with them on their usual meshes. In our tests on small cells of metals, the k-points left errors of up to 4 meV per atom in the mixing energy.", "The structure is the supercell's average, in NiAl's symmetry, and the atoms lie up to 0.04 Å from its sites. A learned potential took the relaxation's first steps, and DFT finished it.", "The NiGa on the hull lies 41 meV per atom below a measured form, which is in space group Pm-3m (COD 1523760).", "Another structure of this formula, one built by analogy with a form of Co₂GaAl, in space group P4/mmm, lies 1 meV per atom below the crystal, which counts as a tie, and has nearly the same volume."]}, "run_times": {"this_property": ["r²SCAN single point, 4 runs (2 atoms): from 3 s (500 k-points, spin-polarised) to 3 s (2,916 k-points, spin-polarised, light settings) on 4 vCPUs (Intel Xeon), summing to 12 s.", "r²SCAN relaxation, 2 runs (2 atoms, 5 steps): 4 s (3,456 k-points) and 5 s (9,826 k-points) on 4 vCPUs (Intel Xeon).", "r²SCAN single point with band energies (2 atoms, 2,048 k-points, bands at 288 k-points): 3 s on 4 vCPUs (Intel Xeon).", "The learned potential PET-OMat, first guess at the structure, which DFT may not use (2 atoms): 8 s on 4 vCPUs (AMD EPYC).", "r²SCAN single point, 6 runs (2 atoms): from 5 s (2,916 k-points, light settings) to 49 s (4,320 k-points) on 4 vCPUs (Intel Xeon), summing to 1.9 min.", "r²SCAN single point (60 atoms, 144 k-points): 6.0 min on 16 vCPUs (Intel Xeon).", "r²SCAN relaxation, 2 runs (2 atoms): 10 s (3,456 k-points, 6 steps) and 12 s (8,192 k-points, 4 steps) on 4 vCPUs (Intel Xeon).", "r²SCAN relaxation (60 atoms, 60 k-points, 4 steps): 92 s on 16 vCPUs (AMD EPYC).", "r²SCAN single point with band energies (2 atoms, 2,048 k-points, bands at 288 k-points): 7 s on 4 vCPUs (Intel Xeon).", "The learned potential PET-MAD, relaxations of the shaken end members, with the choice of their supercell (60 atoms): 38 s on 4 vCPUs (AMD EPYC).", "icet and the learned potential PET-MAD, search for a special quasirandom structure, and its relaxation to start DFT from (60 atoms): 34 s on 4 vCPUs (AMD EPYC).", "Together these used 2.3 vCPU-hours.", "Its runs, timed or not, include those on its pure end members."]}}